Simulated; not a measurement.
{"formula": "Cu3Ag", "space_group": "C2/m", "property": "plasma frequency and Fermi velocity", "method": {"name": "r²SCAN", "program": "The DFT code and BoltzTraP2 26.3.1", "known_error": "In our tests on 28 metals, its plasma frequencies missed the measured ones by 13% in the median and were mostly too high, most of all in the magnets Fe and FeSn, at 1.7 and 2.6 times the measured."}, "notes": ["BoltzTraP2 interpolated the bands from 11826 irreducible k-points. The sums over the Fermi surface are at 300 K, without spin–orbit coupling. The plasma frequency is Drude's, unscreened. All electrons are taken to have one mean free path λ, which isn't calculated. Correlations that make electrons heavier are left out."], "caution": "The crystal's structure or ground state is in some doubt; see the notes after the results.", "values": {"plasma_frequency_eV": 8.48, "rms_fermi_velocity_1e5_m_per_s": 11.4, "resistivity_times_mean_free_path_1e-16_ohm_m2": 7.94, "lowest_plasma_frequency_eV": 8.21, "highest_plasma_frequency_eV": 8.68, "resistivity_times_mean_free_path_along_best_axis_1e-16_ohm_m2": 7.56, "resistivity_times_mean_free_path_along_worst_axis_1e-16_ohm_m2": 8.45}, "structure": {"cell": {"a": 8.396, "b": 3.672, "c": 7.446, "beta": 115.26}, "sites": [["Cu", "4i", 0.1241, 0, 0.1694], ["Cu", "4i", 0.1327, 0, 0.7128], ["Cu", "4i", 0.3727, 0, 0.0554], ["Ag", "4i", 0.3806, 0, 0.5748]], "relaxed_in": "r²SCAN", "starting_structure": "a calculated one from the Open Quantum Materials Database"}, "ground_state": {"method": "r²SCAN", "program": "dft", "energy_above_hull_meV_per_atom": 86, "magnetic_order": "none"}, "notes_on_the_results": {"notes": ["The plasma frequency is 8.68 eV at 10° from a, 8.55 along b and 8.21 at 10° from the normal to the ab plane, with a root mean square of 8.48. On their own k-mesh, these sums have 0.28 states per eV and atom at the Fermi level.", "The resistivity times λ is 7.56 × 10⁻¹⁶ Ω m² at 5° from a, 7.87 along b and 8.45 at 5° from the normal to the ab plane, with a harmonic mean of 7.94.", "The remaining notes are on the crystal's structure and ground state.", "Another structure of this formula, one from OQMD in space group P4/nmm, lies 29 meV per atom below the crystal."]}, "run_times": {"this_property": ["r²SCAN single point with band energies, 25 runs (8 atoms, 480 k-points): from 9 s (bands at 216 k-points) to 20 s (bands at 986 k-points) on 16 vCPUs (AMD EPYC), summing to 6.9 min.", "BoltzTraP2, band interpolation and Boltzmann transport, 3 runs (8 atoms, 5 bands): from 13 s (216 irreducible k-points) to 16 s (1,440 irreducible k-points) on 4 vCPUs (AMD EPYC), summing to 42 s.", "BoltzTraP2, band interpolation and Boltzmann transport, 2 runs (8 atoms, 5 bands): 50 s (4,147 irreducible k-points) and 5.5 min (11,826 irreducible k-points) on 32 vCPUs.", "Together these used 5.3 vCPU-hours."]}}